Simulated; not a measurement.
{"formula": "BaZn2(PO4)2", "space_group": "P2_1/c", "property": "point defect", "of": {"defect": "O vacancy", "site": ["O", "4e", 0.4446, 0.6462, 0.6237]}, "method": {"name": "HSE06 supercell at one k-point, with the atoms held where r²SCAN left them after a search in PBEsol, and corrected for its size", "program": "VASP 6.6.1, with our DFT code for the band gap and the permittivities, and pydefect 0.10.1 for the correction", "known_error": "Seven anion vacancies' levels were 0.5 eV from measured ones on average."}, "notes": ["The remaining notes are on the crystal's structure and ground state.", "The gap in r²SCAN is typically 20 to 30% too narrow, by our tests."], "caution": "Some of these results are doubtful; see the notes after them.", "values": {"host_band_gap_eV": 6.11, "stable_charges": [2, 0], "further_charges_may_be_stable": true, "transition_levels": [{"charges": "+2/0", "above_valence_band_eV": 2.46, "below_conduction_band_eV": 3.66}]}, "structure": {"cell": {"a": 8.594, "b": 9.773, "c": 9.141, "beta": 91.41}, "sites": [["Ba", "4e", 0.2466, 0.0843, 0.1041], ["Zn", "4e", 0.085, 0.6814, 0.0586], ["Zn", "4e", 0.4271, 0.0745, 0.7102], ["P", "4e", 0.0578, 0.0888, 0.742], ["P", "4e", 0.4528, 0.7029, 0.0734], ["O", "4e", 0.0058, 0.0513, 0.3076], ["O", "4e", 0.045, 0.6328, 0.6294], ["O", "4e", 0.0521, 0.1921, 0.6159], ["O", "4e", 0.226, 0.0799, 0.8042], ["O", "4e", 0.297, 0.6528, 0.0096], ["O", "4e", 0.4216, 0.1933, 0.5443], ["O", "4e", 0.4446, 0.6462, 0.6237], ["O", "4e", 0.4947, 0.1111, 0.2962]], "relaxed_in": "r²SCAN", "starting_structure": "a measured one from the Crystallography Open Database"}, "ground_state": {"method": "r²SCAN", "program": "our DFT code", "energy_above_hull_meV_per_atom": 0, "magnetic_order": "none"}, "notes_on_the_results": {"notes": ["Charges from +2 to 0 were calculated, in a supercell of 104 atoms whose images lie 12.4 Å apart. There, at one mean-value k-point, away from Γ, VASP relaxed about 14 defect structures with PBEsol, and then, with r²SCAN, the best at each charge that the defect held. A relaxation stops, often at its first step in the second functional, once it is predicted to gain under 4 meV more in the first or 8 meV in the second, and that gain is counted. One that runs out of steps may have up to 50 meV left. The size correction (after Kumagai and Oba) uses a static permittivity of 6.7 to 7.2 by axis. Of three sites it is on the one that is lowest at a charge of +2, by 0.10 and 0.18 eV in PBEsol. Its other charges were started only there, and on another site its levels may differ. Of the eight sites that O has, only three were calculated.", "VASP then ran HSE06 on three of the defect's structures and on the perfect cell, with the atoms held. Those are the states that were stable in r²SCAN or might become so, and the hybrid hasn't tested any other charge. The valence-band top is the perfect cell's highest level, moved by r²SCAN's step from its k-point to the true top, and the gap of 6.1 eV is HSE06's by our DFT code.", "As the Fermi level rises through the gap, the defect's charge goes from +2 to 0. (+2/0) lies 2.46 eV above the valence-band top and 3.66 eV below the conduction-band bottom. It takes more than one electron at once (negative U), and there the charge +1 lies 0.36 eV higher. No negative state was found to be stable in the gap.", "Counting from the valence-band top, the study from r²SCAN's energies, in the same gap, has (+2/0) at 2.36 eV.", "At a charge of +2, one O atom nearby moves 3.2 Å, into the empty site (so that the vacancy is then on that atom's site), and then has 1 P at 1.51 Å. At a charge of 0, its nearest P (at first 1.55 Å away) moves about 0.2 Å inwards.", "Where this defect's charge is +2, an atom has left its site, or a carrier lies some way off, so the defect has no clear centre. The size correction's point charge is then put at whichever of several places, among the defect's parts, makes the correction largest. One point charge describes so extended a defect only roughly, so that energy and its levels are less sure.", "No run was made at a negative charge, since the search stops where PBEsol shows no level of the defect's own for more electrons, so such a state isn't ruled out.", "At a charge of +2 the vacancy has moved from the site that is named to a neighbouring one, which may be of another kind. Only the nearest neighbours are listed, so longer bonds may be left out.", "HSE06 often makes so wide a gap too narrow, by a few tenths of an eV or, in the widest, by over 2 eV, so levels may lie further from one edge or both than is given, and one just inside the true gap may be missed.", "At +2 the search also started with the cation that has lost its O bonded to another anion nearby. The sites were compared without such starts, which only the reported one had. Where that left a charge with several likely forms, r²SCAN relaxed each, and chose among them. A lower form that none of the starts leads to isn't ruled out."]}, "run_times": {"this_property": ["Our DFT code, r²SCAN single point (52 atoms, 16 k-points): 14 s on 16 vCPUs (AMD EPYC).", "Our DFT code, HSE06 single point (52 atoms, 8 k-points): 2.9 min on 32 vCPUs (AMD EPYC).", "Our DFT code, r²SCAN single point with band energies (52 atoms, 36 k-points, bands at 4 k-points): 22 s on 16 vCPUs (AMD EPYC).", "Our DFT code, r²SCAN DFPT Γ-point phonons, permittivity and Born charges with their ground state (52 atoms, 16 k-points, further k-points of its own for the field's response): 4.6 min on 16 vCPUs (AMD EPYC).", "pydefect, finite-size charge corrections, 18 runs: 2 to 3 s each on 4 vCPUs, summing to 48 s.", "Its runs, timed or not, include those on the perfect crystal, and the semilocal search for the defect's structures."]}}